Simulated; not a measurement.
{"material": "amorphous Sr₀.₈Nb₀.₂O₁.₃ on GaN", "family": "amorphous insulators on GaN and silicon carbide", "design": {"channel": "GaN", "host": "Sr", "guest": "Nb", "share": 0.2, "nitrogen": 0}, "what": "band alignment of amorphous Sr₀.₈Nb₀.₂O₁.₃ on GaN(0001)", "method": "The line-up is the mean of 10 stacks in r²SCAN, and the insulator's edges are the median of 5 vibrating cells in dielectric-dependent PBE0. All were quenched with the learned potential PET-MAD. The channel's edges are HSE06's, with spin–orbit coupling. The code is our DFT code, but for the channel's lattice and spin–orbit shift and the permittivity, which are VASP's. The interfaces are abrupt, with no interlayer. A stack has a gap if r²SCAN gives it over 0.3 eV at its one k-point. The others are averaged in, and the barriers are unsound if they are the majority. VASP is version 6.6.1, in our patched build r9 for the channel, and our patched build r10 for the permittivity. Stacks and cells of the glass are tested by their structures, with limits of our own, and those that fail are left out of the means. A stack fails if no chain of bonds leads through its insulator, if it holds a molecule of N₂, or if it partly crystallised. A cell of the glass fails for either of the last two reasons, and also counts as partly crystallised if neighbouring cations' bond-order vectors q₆ overlap by over 0.5 on average. One with a bond between two anions is also run in r²SCAN on 2×2×2 k-points, and fails unless it has a gap of at least 0.5 eV there. Any that fail several tests are counted under only one. The method's own check against measurements was made without these tests. In 1 of the 5 cells of the glass that count, the conduction edge passes over a different number of empty levels in the snapshot than at rest, so its shift with the vibrations is partly a change of level. PET-MAD gives forces in two ways, as the gradient of its energy and by a quicker direct prediction, which needn't agree with it. The glass alone was quenched with the gradient. The stacks, and the glasses in the method's own check against measurements, were quenched with the direct forces. On average, the middles of the stacks' films are 85% as dense as the glass. The optical permittivity is from r²SCAN in VASP.", "check_against_measurements": {"summary": "Barriers for holes were compared with 18 photoemission values from three groups, mostly of simple oxides on GaN. A change of insulator within one group's values was 0.63 eV off, against 1.03 eV for predicting no change, but among the metal oxides alone it was hardly better than predicting no change. Barriers for electrons failed the same check (1.6 eV off, no better than no change), and oxynitrides, the interface's own dipole and the other properties are unchecked.", "properties": {"barrier for holes": {"bar": "missed, with an error in a change of 0.63 eV, where 0.5 was allowed and predicting no change gives 1.03", "least_change_taken_as_resolved": "0.65 eV"}}, "failed": {"barrier for electrons": "an error in a change of 1.63 eV, against a bar of 0.50 and 1.60 for predicting no change"}}, "known_limit": "Against 12 measured cases on GaN and SiC, ten of this method's conduction edges were within about 0.8 eV, as often high as low. MgO's was about 3 eV too low, and that of an oxide of Al and Ti 1.5 eV too high. So a change in the barrier for electrons between insulators was no better than predicting none.", "caveats": ["By our own rule, a cell is partly crystallised if its cations' strongest Bragg peak is over half a perfect crystal's. Glassy ones have 0.15 to 0.4 of it, and some lie between.", "The hybrid's gaps of these glasses can miss those of real films by about 2 eV either way. Silica's is 9.9 eV against a measured 8.9 (Afanas'ev and Stesmans, 2000), and MgO's barriers on GaN are 2.3 eV for holes and 0.1 for electrons, against a measured 1.2 and 2.8 (Supardan and colleagues, 2019)."], "percent_of_stacks_with_a_gap": 100.0, "channel_gap_ev": 3.154, "values": {"electron_barrier_ev": 1.59, "hole_barrier_ev": 0.221, "insulator_gap_ev": 4.965, "density_g_cm3": 4.318, "optical_permittivity": 3.307}, "standard_errors_of_sampling": {"electron_barrier_ev": 0.168, "hole_barrier_ev": 0.157, "insulator_gap_ev": 0.063, "density_g_cm3": 0.075, "optical_permittivity": 0.059}, "tests_of_the_structures": {"stacks": {"calculated": 10, "passed": 10}, "cells_of_the_glass": {"calculated": 6, "passed": 5, "partly_crystallised": 1}}, "definitions": "The barrier for holes is the channel's valence edge less the insulator's, and that for electrons is the insulator's conduction edge less the channel's. By our own rule, the glass's valence edge passes over one filled level for every 20 anions, which in oxides usually puts it 0.2 to 0.7 eV under the highest, and with nitrogen can put it further. Its conduction edge passes over up to as many empty levels that are spread over fewer than ten atoms.", "run_times": ["r²SCAN and HSE06 on the channel's crystal in our DFT code (4 atoms): 11 s on 16 vCPUs (Intel Xeon).", "melt and quench of the insulator on the channel with PET-MAD, 10 runs (292 atoms): 1,254 to 6,199 s each on 16 vCPUs (AMD EPYC).", "r²SCAN relaxation of the stack in our DFT code, 10 runs (382 atoms): 748 to 1,547 s each on 16 vCPUs (Intel Xeon).", "melt, quench and vibrations of the glass with PET-MAD, on its energy's gradient, 6 runs (92 atoms): 2,412 to 2,816 s each on 4 vCPUs (AMD EPYC).", "r²SCAN relaxation of the glass in our DFT code, 6 runs (92 atoms): 139 to 816 s each on 16 vCPUs (AMD EPYC, Intel Xeon).", "levels of the glass in our DFT code, once with HSE06 and twice with dielectric-dependent PBE0, 6 runs (92 atoms): 208 to 724 s each on 16 vCPUs (AMD EPYC, Intel Xeon)."]}